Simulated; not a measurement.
{"formula": "Li4BeCl6", "space_group": "Cc", "property": "orbital make-up of the electronic states", "method": {"name": "r²SCAN, with Löwdin's projections of the states", "program": "our DFT code", "known_error": "In our tests on 61 crystals, our DFT code and VASP agreed within 0.05 eV on a centre and 1 point on a share nine times in ten, but another choice of orbitals often changes a share by 10 to 60% of itself, and typically moves a centre by 0.1 eV, or by 0.3 for an early metal's d and 0.7 for a metal's p."}, "notes": ["Our DFT code projects the states on free atoms' orbitals, made orthogonal by Löwdin's method, and our own script averages over energy, so counts and shares are approximate.", "A shell's centre is the mean energy of the middle 80% of its filled states, over all its element's atoms, and its marks are the means around their 10% and 90% points. Its count includes its share of the bonds, so a formally empty shell has one too.", "Energies are from the valence-band top, and states are counted down to −17 eV. A shell may have gaps between its marks, so its centre is a mean and needn't be a level. Weight in a distant band can pull a mark far out, and the centre too.", "The shares of the highest filled and the lowest empty state are means over any states that are degenerate with them. Those within 0.3 eV can differ, since a flatter band nearby can outweigh that state.", "The remaining notes are on the crystal's structure and ground state.", "The gap of a halide in r²SCAN is typically 25 to 35% too narrow, by our tests."], "caution": "Some of these results are doubtful; see the notes after them.", "values": {"filled_shells": {"Cl 3p": {"electrons_per_atom": 5.6, "centre_eV": -1.22, "lower_mark_eV": -2.7, "upper_mark_eV": -0.3}}, "shares_within_0.3_eV_of_the_valence_band_top_percent": {"Cl 3p": 99, "the rest": 1}, "shares_within_0.3_eV_of_the_conduction_band_bottom_percent": {"Cl 3p": 2, "the rest": 98}, "shares_of_the_highest_filled_state_percent": {"Cl 3p": 99, "the rest": 1}, "shares_of_the_lowest_empty_state_percent": {"the rest": 100}}, "structure": {"cell": {"a": 11.835, "b": 6.79, "c": 11.845, "beta": 110.3}, "sites": [["Li", "4a", 0, 0.075, 0], ["Li", "4a", 0.1399, 0.2842, 0.3445], ["Li", "4a", 0.3275, 0.3906, 0.6922], ["Li", "4a", 0.3494, 0.1067, 0.0019], ["Be", "4a", 0.0769, 0.2306, 0.7564], ["Cl", "4a", 0.1312, 0.4735, 0.6907], ["Cl", "4a", 0.1388, 0.015, 0.2026], ["Cl", "4a", 0.1438, 0.2463, 0.9374], ["Cl", "4a", 0.3284, 0.245, 0.5082], ["Cl", "4a", 0.3957, 0.2717, 0.1945], ["Cl", "4a", 0.4546, 0.2743, 0.8858]], "relaxed_in": "r²SCAN", "starting_structure": "a calculated one from the Alexandria database"}, "ground_state": {"method": "r²SCAN", "program": "our DFT code", "energy_above_hull_meV_per_atom": 12, "magnetic_order": "none"}, "notes_on_the_results": {"notes": ["The rest of the states lies in shells that aren't named, such as most elements' outer s, or in no orbital, as between the atoms. At the conduction-band bottom it is so large that the named shells are a poor description. Most metals' empty p shells aren't projected on, so their neighbours' counts and shares take in part of that weight."]}, "run_times": {"this_property": ["Our DFT code, r²SCAN single point with density of states (22 atoms, 5×5×5 k-mesh, 10×10×10 k-mesh for the density of states): 84 s on 16 vCPUs (AMD EPYC)."]}}